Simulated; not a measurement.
{"material": "amorphous In₂O₃", "defect": "N in place of O", "method": "These results are calculated by density functional theory, in the hybrid HSE06 unless a key names another functional. The film is modelled by 6 periodic cells, with no surface, which were chosen from 8 for a low energy and a wide gap. First the learned potential PET-MAD-S 1.6 quenched them from the melt at about 60 K/ps, with springs to keep hot anions from pairing. r²SCAN then aged each by keeping whichever of over 100 local disturbances lowered it, and r²SCAN+rVV10 relaxed it to zero stress. Plain r²SCAN then relaxed its atoms once more. Each site is a random O atom of a cell. The film only relaxes about the defect, and isn't melted or annealed with it, so an impurity that was there during growth may be bonded otherwise. Our plane-wave PAW DFT code relaxed each charge at fixed volume and spin, first in r²SCAN (500 eV) from distorted starts and from the neighbouring charges' structures, and then in HSE06 (450 eV) from the best of those, at the k-point (¼, ¼, ¼), with Γ too for the band edges. Spin–orbit coupling and zero-point motion are left out. Charged cells have Kumagai and Oba's correction, and vertical levels that of Gake et al., both in our own code, with the film's dielectric constants from perturbation theory in r²SCAN, at Γ in one to three of its cells.", "known_error": "In our tests, mostly on vacancies, H and main-group guests in oxides and nitrides, a site's thermodynamic level in HSE06 moved by 0.05 eV in VASP at the same structures (root mean square), by 0.2 in a cell four times as large, and by 0.2 with 60% more starts, which moved a mean of six sites by 0.1. Most hardly moved, and a few by 1 eV or more. Those starts moved HSE06's vertical levels by 0.4 eV, and formation energies in both HSE06 and r²SCAN by 0.2, apart from two sites in Si₃N₄. Where we compared them, HSE06's gaps of such cells lay from about 1.5 eV under measured ones (SiO₂ and AlN) to about 1 over (Nb₂O₅), so whether a level near an edge is in a real film's gap isn't settled.", "check_against_measurements": "In HSE06, eleven vertical levels in amorphous oxides were 0.9 eV from measured absorption, photoemission and detrapping energies (root mean square), which misses our bar of 0.6, though an absorption also has the attraction that these leave out. The error in a change was 1.2 eV, against 2.1 for predicting none. HSE06's thermodynamic levels in two silicate glasses failed against redox potentials in melts: under 80% of pairs were in order, and changes were worse than predicting none. A melt compensates each charge and these cells don't, and the errors follow the defect's charge, by about 1 eV for each unit.", "definitions": "A level is the Fermi level at which two relaxed charges are equal in energy, whatever barrier lies between them. A vertical level keeps the atoms of its first charge, and has no attraction between electron and hole. Each method's edges are its own highest filled and lowest empty levels of the same cell with nothing added. They can be tail states, and they and the film's own traps can lie on the miscoordinated atoms that a fast quench leaves. U is the level at which a charge gains an electron less that at which it loses one. It is given only at sites where every carrier is on or beside the defect, so its mean needn't be the difference of the mean levels. A carrier counts as spread if under about half of it lies in a sphere of 15 atoms' volume. So small a cell can't hold a shallow, hydrogen-like state. A state with no unpaired electron is spin-restricted. Each method has its own state of each charge, which is the lowest that it found, except that one with a spread carrier has to be 0.7 eV lower to count, and one with a carrier trapped elsewhere 0.5 eV. Charges that weren't tried can be lower, as the film itself can trap further carriers. A bond is any contact within 0.45 Å of the covalent radii's sum that no third atom bridges at over 80°. Formation energies have the Fermi level at the method's own valence edge, and exchange atoms with N₂ molecules and O₂ molecules. They leave out what the glass itself gained, where undoing the defect shows a gain. An atom's spin or share is that in its Voronoi cell.", "charges_tried": ["+1", "0", "−1"], "site": "5 of 6", "place_angstrom": [1.55, 10.74, 10.7], "bonds_of_the_O_that_was_there_in_r2scan": "In at 2.10, In at 2.19, In at 2.20, In at 2.26 Å", "the_host_cells_atoms_by_number_of_bonds_in_r2scan": {"In": {"4": 1, "5": 16, "6": 25}, "O": {"3": 18, "4": 45}}, "structure_before_relaxing_made_from_the_r2scan_host": {"lattice_angstrom": [[11.082, 0.088, -0.515], [0.084, 11.219, 0.023], [-0.516, 0.017, 11.372]], "positions_angstrom": {"In1": [3.21, 7.1, 1.6], "In2": [7.76, 7.06, 2.15], "In3": [7.23, 2.77, 7.62], "In4": [1.59, 1.68, 11.07], "In5": [4.67, 5.06, 7.81], "In6": [4.17, 2.0, 8.85], "In7": [0.44, 5.51, 0.31], "In8": [4.69, 6.57, 4.82], "In9": [-0.03, 9.4, 11.03], "In10": [6.62, 4.74, 10.38], "In11": [10.27, 2.87, 4.94], "In12": [2.03, 4.19, 6.14], "In13": [7.79, 0.8, 4.27], "In14": [5.88, 9.59, 2.87], "In15": [7.46, 8.31, 5.59], "In16": [10.37, 0.81, 7.76], "In17": [8.93, 3.39, 1.87], "In18": [9.41, 5.43, 7.63], "In19": [0.04, 0.72, 2.55], "In20": [10.26, 8.63, 7.57], "In21": [7.61, 4.67, 4.9], "In22": [3.17, 10.27, 1.17], "In23": [5.38, -0.2, 6.3], "In24": [1.41, 6.4, 8.99], "In25": [2.42, 9.97, 8.76], "In26": [5.77, 4.24, 2.2], "In27": [1.27, 4.18, 2.99], "In28": [5.88, 1.47, 0.74], "In29": [9.35, 2.78, 10.25], "In30": [10.54, 6.9, 4.77], "In31": [8.58, 10.85, 1.21], "In32": [5.67, 8.15, 8.27], "In33": [0.11, 8.11, 2.44], "In34": [7.49, 10.87, 8.99], "In35": [2.67, 9.39, 4.57], "In36": [10.71, 10.42, 4.84], "In37": [3.27, 1.39, 3.31], "In38": [5.89, 9.52, -0.27], "In39": [2.15, 0.8, 6.39], "In40": [2.9, 4.56, 11.06], "In41": [8.24, 7.45, 10.25], "In42": [4.92, 3.01, 5.35], "O43": [6.7, 10.21, 4.72], "O44": [1.82, 8.74, 1.4], "O45": [0.97, 8.45, 9.26], "O46": [10.6, 10.17, 0.95], "O47": [9.93, 4.34, 0.31], "O48": [9.5, 8.92, 5.66], "O49": [8.37, 2.82, 3.85], "O50": [9.68, 10.19, 8.94], "O51": [6.86, 9.66, 7.29], "O52": [3.96, 1.11, 5.29], "O53": [8.23, 4.2, 9.09], "O54": [4.55, 5.49, 1.16], "O55": [7.71, 6.32, 0.2], "O56": [0.66, 10.52, 7.33], "O57": [10.6, 7.63, -0.2], "O58": [6.84, 0.37, 2.34], "O59": [4.86, 2.38, 2.39], "O60": [2.57, 0.8, 8.45], "O61": [7.72, 5.04, 2.74], "O62": [6.73, 0.17, 10.93], "O63": [2.75, 3.33, 4.2], "O64": [5.63, 3.45, 9.09], "O65": [1.21, 6.13, 2.27], "O66": [6.93, 8.95, 9.85], "O67": [3.42, 7.65, 3.67], "O68": [1.97, 0.9, 1.71], "O69": [6.42, 7.64, 3.71], "O70": [8.74, 7.32, 8.28], "O71": [9.57, 11.17, 3.2], "O72": [7.42, 9.04, 1.39], "O73": [0.33, 4.84, 4.98], "O74": [9.01, 3.77, 6.41], "O75": [10.92, 2.77, 2.84], "O76": [11.05, 2.01, 9.34], "O77": [1.33, 0.1, 4.44], "O78": [5.76, 7.34, 6.39], "O79": [4.69, 11.21, 0.14], "O80": [4.67, 8.66, 1.22], "O81": [0.08, 6.66, 7.31], "O82": [2.88, 4.98, 8.99], "O83": [5.43, 4.7, 4.19], "O84": [6.99, 3.3, 0.66], "O85": [9.53, 1.6, 0.71], "O86": [5.79, 12.0, 8.19], "O87": [5.74, 6.25, 9.14], "O88": [3.49, 2.55, 10.79], "O89": [9.59, 0.9, 5.74], "O90": [1.75, 3.68, 0.8], "O91": [9.65, 7.33, 2.91], "O92": [4.15, 9.03, 9.37], "O93": [0.89, 2.47, 6.62], "O94": [6.27, 4.3, 6.54], "O95": [0.7, 8.58, 4.52], "O96": [3.92, 10.51, 3.19], "O97": [3.43, 9.99, 6.46], "O98": [1.84, 6.4, 11.13], "O99": [6.57, 1.68, 5.75], "O100": [8.49, 1.46, 8.64], "O101": [3.35, 5.79, 6.27], "O102": [3.7, 3.16, 7.07], "O103": [-0.19, 5.17, 9.62], "O104": [8.58, 6.38, 5.56], "N105": [1.55, 10.74, 10.7]}}, "gap_in_hse06_ev": 2.21, "gap_in_r2scan_ev": 1.24, "levels": [{"charges": "+1/0", "above_valence_edge_in_hse06_ev": 1.49, "below_conduction_edge_in_hse06_ev": 0.72, "above_valence_edge_in_r2scan_ev": 0.67}, {"charges": "0/−1", "above_valence_edge_in_hse06_ev": 1.49, "below_conduction_edge_in_hse06_ev": 0.72, "above_valence_edge_in_r2scan_ev": 0.94}], "vertical_levels": [{"from_charge": "0", "to_charge": "−1", "above_valence_edge_in_hse06_ev": 2.59, "below_conduction_edge_in_hse06_ev": -0.38, "notes_on_hse06": ["Here it lies within the conduction band."]}, {"from_charge": "−1", "to_charge": "0", "above_valence_edge_in_hse06_ev": 0.57, "below_conduction_edge_in_hse06_ev": 1.64}], "u_by_charge_in_hse06_ev": {"0": 0.0}, "states_in_hse06": [{"charge": "+1", "unpaired_electrons": 0, "carriers": "on or beside the defect", "lowest_of_the_charges_tried_at_fermi_levels": "below 1.49 eV", "formation_energy_in_hse06_ev": 3.61, "formation_energy_in_r2scan_ev": 4.38, "correction_included_in_hse06_ev": 0.1, "bonds_of_the_added_N": "O at 1.47, In at 2.16, In at 2.16, In at 2.19 Å", "new_bonds_between_anions": ["O60–N105 at 1.47 Å"], "other_minima": [{"uncorrected_energy_over_this_in_hse06_ev": 0.33, "unpaired_electrons": 2}], "unpaired_electrons_tried_in_either_method": [0, 2], "starts": {"HSE06": 2, "r²SCAN": 12}, "largest_force_ev_per_angstrom": 0.012, "relaxed_positions_of_atoms_that_moved_over_0.15_angstrom": {"In4": [1.28, 1.93, 11.26], "In5": [4.6, 4.93, 7.93], "In6": [4.04, 1.67, 9.14], "In9": [0.08, 9.57, 10.97], "In12": [1.82, 4.2, 6.72], "In20": [10.06, 8.56, 7.62], "In22": [3.26, 10.42, 1.01], "In24": [1.23, 6.48, 9.1], "In25": [2.51, 9.67, 8.27], "In27": [1.32, 4.29, 3.26], "In28": [6.13, 1.42, 0.77], "In29": [9.16, 2.73, 10.28], "In32": [5.78, 8.04, 8.26], "In35": [2.68, 9.46, 4.43], "In37": [3.4, 1.44, 3.19], "In39": [2.15, 0.99, 6.21], "In41": [8.31, 7.5, 10.38], "In42": [4.62, 3.11, 5.48], "O45": [0.93, 8.54, 9.13], "O52": [4.04, 1.08, 5.16], "O56": [0.84, 10.76, 7.21], "O59": [4.87, 2.41, 2.14], "O60": [2.22, 0.18, 9.38], "O62": [6.91, 0.13, 10.94], "O63": [2.73, 3.17, 4.24], "O64": [5.45, 3.33, 9.13], "O70": [8.58, 7.25, 8.35], "O73": [0.41, 4.89, 5.2], "O75": [10.89, 2.89, 2.94], "O76": [10.89, 2.19, 9.31], "O79": [4.87, 11.35, -0.04], "O81": [-0.07, 6.63, 7.37], "O82": [2.55, 4.98, 8.64], "O86": [5.55, 11.69, 8.33], "O87": [5.56, 6.18, 9.21], "O88": [3.13, 2.67, 10.66], "O90": [1.7, 3.79, 0.96], "O92": [4.17, 8.91, 9.24], "O93": [0.69, 2.43, 6.78], "O94": [6.12, 4.22, 6.59], "O101": [3.57, 5.17, 6.1], "O102": [3.34, 2.53, 7.26], "O103": [-0.32, 5.27, 9.74], "N105": [1.61, 11.1, 10.67]}}, {"charge": "0", "unpaired_electrons": 1, "carriers": "on or beside the defect", "lowest_of_the_charges_tried_at_fermi_levels": "above 1.49 eV and below 1.49 eV", "formation_energy_in_hse06_ev": 5.1, "formation_energy_in_r2scan_ev": 5.04, "bonds_of_the_added_N": "In at 2.14, In at 2.20, In at 2.24, In at 2.34 Å", "atoms_with_most_spin": [{"atom": "N105", "spin": 0.81}], "other_minima": [{"uncorrected_energy_over_this_in_hse06_ev": 0.07, "unpaired_electrons": 1}], "unpaired_electrons_tried_in_either_method": [1], "starts": {"HSE06": 2, "r²SCAN": 14}, "largest_force_ev_per_angstrom": 0.041}, {"charge": "−1", "unpaired_electrons": 0, "lowest_of_the_charges_tried_at_fermi_levels": "above 1.49 eV", "formation_energy_in_hse06_ev": 6.6, "formation_energy_in_r2scan_ev": 5.99, "correction_included_in_hse06_ev": 0.11, "bonds_of_the_added_N": "In at 2.07, In at 2.13, In at 2.13, In at 2.14 Å", "unpaired_electrons_tried_in_either_method": [0], "starts": {"HSE06": 1, "r²SCAN": 7}, "largest_force_ev_per_angstrom": 0.007, "relaxed_positions_of_atoms_that_moved_over_0.15_angstrom": {"In25": [2.37, 10.02, 8.96], "O44": [1.84, 8.74, 1.56], "O60": [2.7, 0.72, 8.31], "O97": [3.51, 9.98, 6.27]}}]}